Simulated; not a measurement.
{"formula": "Fe2Co", "space_group": "C2/m", "property": "magnetic ground state among collinear orders", "method": {"name": "r²SCAN", "program": "dft", "known_error": "On metals of V to Ni other than oxides and halides in our tests, it told rightly whether a magnet has a net moment or is an antiferromagnet in 82 of 96, made strong magnets' net moments 14% too large on average, and gave moments to 13 of 22 that have no magnetic order. Its competing phases and elements may have used any of our builds. Put on one zero, their energies agreed within 0.13 meV per atom in nine of ten, but about one magnetic run in fifty ended in another state."}, "notes": ["The moments are spins alone, and a site's is that within a sphere whose radius is about 0.4 of its atom's shortest bond.", "A label such as Fe1 counts that element's sites, in the structure's order.", "Moments that are too large can reverse the polarisation's sign, as they do in iron.", "r²SCAN puts the magnetic metals Cr, Fe and Co too low in energy beside many of their compounds, so one that has been made can seem unstable, most of all where that element is among its competing phases.", "In our tests r²SCAN made most magnetic metals' net moments too large, a few by over half. A weak moment can be several times too large, and even a large one may not be real."], "caution": "Some of these results are doubtful; see the notes after them.", "values": {"magnetic_order": "ferromagnetic", "kind_of_order_is_decided_in_this_method": true, "net_moment_μB_per_formula_unit": 7.33, "magnetisation_T": 2.48, "site_moments_μB": {"Fe1": 2.91, "Fe2": 2.83, "Co": 1.99}, "spin_polarisation_at_fermi_level_percent": -27, "list_of_orders": [{"order": "parallel spins", "energy_meV_per_magnetic_atom": 0}, {"order": "spins opposed in none of the Co–Fe2 pairs at 2.44 Å, none of the Co–Co pairs at 2.44 Å, none of the Co–Fe1 pairs at 2.45 Å and all of the Fe2–Fe2 pairs at 2.46 Å", "energy_meV_per_magnetic_atom": 211}, {"order": "spins opposed in none of the Co–Fe2 pairs at 2.44 Å, all of the Co–Co pairs at 2.44 Å, half of the Co–Fe1 pairs at 2.45 Å and none of the Fe2–Fe2 pairs at 2.46 Å", "energy_meV_per_magnetic_atom": 217}, {"order": "spins opposed in all of the Co–Fe2 pairs at 2.44 Å, all of the Co–Co pairs at 2.44 Å, none of the Co–Fe1 pairs at 2.45 Å and all of the Fe2–Fe2 pairs at 2.46 Å (1.6 μB on Co)", "energy_meV_per_magnetic_atom": 304}]}, "measured": ["Measured on Fe2Co (phase not stated): saturation magnetisation 2.43 T (298 K, saturation induction, approximate composition)."], "structure": {"cell": {"a": 8.969, "b": 2.834, "c": 5.709, "beta": 108.42}, "sites": [["Fe", "4i", 0.0012, 0, 0.2455], ["Fe", "4i", 0.3313, 0, 0.4124], ["Co", "4i", 0.3325, 0, 0.9175]], "relaxed_in": "r²SCAN", "starting_structure": "a calculated one from the Alexandria database"}, "ground_state": {"method": "r²SCAN", "program": "dft", "energy_above_hull_meV_per_atom": 32}, "notes_on_the_results": {"notes": ["By their coarse meshes of k-points, the list's energies can be several meV off.", "The polarisation is averaged over about 0.1 eV, and is negative since it favours the minority spin.", "Another structure of this formula, one from Alexandria in space group Cmmm, lies 30 meV per atom below the crystal.", "This is the lowest state found from 34 collinear starts. The list's distances and energies, per Fe or Co atom, are from rougher runs with fewer k-points, on the structure relaxed from parallel spins. With the two compared states relaxed and with the full k-points, the best other state lies 201 meV per Fe or Co atom higher. The list leaves out further states, from +228 up."]}}